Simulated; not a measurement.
{"formula": "AgCuIn2Se4", "space_group": "I-4", "property": "phonon spectrum", "method": {"name": "harmonic phonons by finite displacements in r²SCAN+rVV10", "program": "The DFT code for the forces and phonopy 4.13 for the interpolation, with our own scripts for the force constants and sums", "known_error": "In our tests of r²SCAN on insulators without moments, the highest optical frequency at Γ, without any longitudinal shift, was typically 1.3% from the measured one (91 crystals) and the entropy at 298 K 1.2% (62), with nine in ten within about 6 and 4%, but one soft polar mode was 30% too low."}, "notes": ["The force constants are from frozen waves at 4 distinct wavevectors, on a superlattice that is at least 11 Å across.", "The band gap in r²SCAN+rVV10 is too small for Born charges, so the LO–TO splitting is left out near Γ, and the top of each band of modes may be too low. So may the highest frequency, and any gap between the bands may be too wide or not be real.", "The sums over the modes are given whether or not the crystal survives to each temperature, and leave out anharmonicity and thermal expansion.", "An instability between the calculated wavevectors could be missed, as could a weak one to a uniform strain.", "The Debye temperature is that of a Debye spectrum with the same mean frequency, and can lie far from the usual one, which rests on the sound waves.", "The dispersion's lines are in the reciprocal axes of the conventional cell, and run from Γ up to the wave that doubles the primitive cell. A point with * is interpolated, which is least sure for the lowest branches, and can make a real mode imaginary. Without the LO–TO splitting, its longitudinal modes may be too low at ζ = 0, and any interpolated point is less sure.", "Wavevectors q are in the reciprocal axes of the conventional cell.", "The remaining notes are on the crystal's structure and ground state.", "r²SCAN+rVV10 puts Cu's and Ag's filled d levels too high, so such a compound's gap is typically 0.6 to 1.1 eV too narrow, and can close."], "caution": "Some of these results are doubtful; see the notes after them.", "structure": {"cell": {"a": 5.911, "c": 11.831}, "sites": [["Ag", "2a", 0, 0, 0], ["Cu", "2c", 0, 0.5, 0.25], ["In", "2b", 0, 0, 0.5], ["In", "2d", 0, 0.5, 0.75], ["Se", "8g", 0.2338, 0.263, 0.3678]], "relaxed_in": "r²SCAN+rVV10", "starting_structure": "a calculated one from the Materials Project"}, "values": {"has_imaginary_modes": false, "highest_frequency_cm-1": 225, "optical_frequencies_at_gamma_cm-1": [36, 36, 51, 66, 66, 68, 126, 126, 141, 162, 170, 172, 172, 172, 188, 201, 201, 204, 209, 209, 216], "frequencies_at_zone_boundary_cm-1": {"q = (1/2, 1/2, 0)": [30, 33, 34, 38, 39, 45, 62, 62, 110, 115, 120, 128, 161, 169, 173, 175, 185, 188, 202, 203, 206, 207, 210, 219], "q = (0, 0, 1)": [31, 31, 43, 43, 43, 49, 49, 56, 94, 96, 131, 131, 169, 174, 174, 178, 182, 185, 204, 204, 209, 209, 209, 225], "q = (1/2, 0, 1/2)": [34, 36, 39, 49, 53, 56, 66, 67, 97, 102, 124, 127, 164, 166, 171, 175, 182, 184, 194, 209, 212, 214, 215, 218]}, "dispersion_cm-1": {"(ζ, 0, 0)": {"ζ = 0": [0, 0, 0, 36, 36, 51, 66, 66, 68, 126, 126, 141, 162, 170, 172, 172, 173, 188, 201, 201, 204, 209, 209, 216], "ζ = 1/4*": [24, 26, 38, 42, 48, 51, 61, 67, 70, 122, 124, 137, 162, 167, 171, 174, 178, 185, 196, 206, 210, 210, 212, 215], "ζ = 1/2*": [35, 38, 39, 46, 53, 60, 65, 65, 92, 112, 115, 131, 162, 167, 171, 175, 182, 184, 194, 211, 211, 214, 215, 217], "ζ = 3/4*": [34, 36, 41, 49, 50, 53, 55, 59, 98, 101, 121, 131, 166, 168, 174, 176, 184, 185, 199, 208, 209, 212, 214, 222], "ζ = 1": [31, 31, 43, 43, 43, 49, 49, 56, 94, 96, 131, 131, 169, 174, 174, 178, 182, 185, 204, 204, 209, 209, 209, 225]}, "(ζ, ζ, 0)": {"ζ = 0": [0, 0, 0, 36, 36, 51, 66, 66, 68, 126, 126, 141, 162, 170, 172, 172, 173, 188, 201, 201, 204, 209, 209, 216], "ζ = 1/8*": [17, 19, 34, 37, 42, 51, 62, 66, 70, 124, 125, 139, 162, 168, 171, 174, 177, 186, 198, 202, 207, 210, 211, 215], "ζ = 1/4*": [30, 33, 37, 39, 49, 58, 63, 65, 71, 120, 124, 135, 162, 167, 172, 175, 179, 186, 197, 204, 208, 211, 213, 215], "ζ = 3/8*": [32, 35, 36, 37, 47, 51, 58, 64, 94, 119, 123, 129, 162, 168, 173, 176, 182, 188, 198, 205, 207, 210, 210, 218], "ζ = 1/2": [30, 33, 34, 38, 39, 45, 62, 62, 110, 115, 120, 128, 161, 169, 173, 175, 185, 188, 202, 203, 206, 207, 210, 219]}, "(0, 0, ζ)": {"ζ = 0": [0, 0, 0, 36, 36, 51, 66, 66, 68, 126, 126, 141, 162, 170, 172, 172, 173, 188, 201, 201, 204, 209, 209, 216], "ζ = 1/4*": [12, 12, 27, 36, 36, 50, 64, 64, 66, 127, 127, 136, 163, 171, 172, 172, 175, 189, 201, 201, 204, 209, 209, 217], "ζ = 1/2*": [23, 23, 38, 38, 46, 53, 59, 59, 63, 126, 128, 128, 165, 173, 173, 173, 178, 190, 202, 202, 206, 209, 209, 220], "ζ = 3/4*": [30, 30, 40, 40, 44, 53, 53, 58, 76, 112, 130, 130, 168, 173, 173, 177, 181, 188, 203, 203, 208, 209, 209, 224], "ζ = 1": [31, 31, 43, 43, 43, 49, 49, 56, 94, 96, 131, 131, 169, 174, 174, 178, 182, 185, 204, 204, 209, 209, 209, 225]}}, "density_of_states": {"bin_width_cm-1": 20, "percent_of_modes": [0, 12, 15, 7, 2, 5, 8, 0, 18, 11, 21, 1]}, "mean_frequency_cm-1": 130, "mean_frequency_by_element_cm-1": {"Ag": 77, "Cu": 115, "In": 121, "Se": 152}, "debye_temperature_of_the_mean_frequency_K": 250, "widest_gap_cm-1": 20, "branch_groups": [{"branches": 12, "range_cm-1": [0, 141], "kinetic_energy_percent": {"In": 31, "Se": 31, "Ag": 22, "Cu": 17}}, {"branches": 12, "range_cm-1": [161, 225], "kinetic_energy_percent": {"Se": 69, "In": 19}}], "zero_point_energy_meV_per_atom": 24.2, "vibrational_free_energy_meV_per_atom": {"50 K": 23, "100 K": 16, "200 K": -11, "298 K": -49, "600 K": -209, "1000 K": -481}, "vibrational_entropy_J_per_K_mol_atoms": {"50 K": 7.9, "100 K": 17.9, "200 K": 32.4, "298 K": 41.7, "600 K": 58.8, "1000 K": 71.5}, "isochoric_heat_capacity_J_per_K_mol_atoms": {"50 K": 10.6, "100 K": 18.2, "200 K": 22.8, "298 K": 23.9, "600 K": 24.7, "1000 K": 24.9}, "isochoric_specific_heat_at_298_K_J_per_g_K": 0.267, "mean_on_site_force_constant_N_per_m": {"Ag": 54, "Cu": 60, "In": 134, "Se": 126}, "rms_displacement_along_one_axis_at_298_K_Å": {"Ag": 0.177, "Cu": 0.153, "In": 0.122, "Se": 0.122}, "rms_displacement_along_one_axis_at_0_K_Å": {"Ag": 0.055, "Cu": 0.056, "In": 0.043, "Se": 0.045}, "rms_displacement_by_axis_at_298_K_Å": {"Ag": {"c": 0.171, "perpendicular to c": 0.18}, "Cu": {"c": 0.152, "perpendicular to c": 0.154}, "In": {"c": 0.12, "perpendicular to c": 0.124}, "Se": {"c": 0.125, "perpendicular to c": 0.12}}}, "ground_state": {"method": "r²SCAN+rVV10", "program": "dft", "energy_above_hull_meV_per_atom": 4, "magnetic_order": "none"}, "notes_on_the_results": {"notes": ["With so small a gap the electrons are smeared by 0.15 eV, as a metal's are, which can put some of them across it.", "The zone's boundary is listed only where a wave doubles the cell. The softest mode there has 51% of its kinetic energy on Ag, 32% on Se and 11% on In, and moves the atoms mostly perpendicular to c. Ag moves furthest."]}, "run_times": {"this_property": ["r²SCAN+rVV10 single point, 59 runs: from 24 s (8 atoms, 576 k-points) to 1.7 min (16 atoms, 288 k-points) on 16 vCPUs, summing to 67 min.", "phonopy, phonon spectrum and thermal properties from given force constants (8 atoms): 2 s on 4 vCPUs (AMD EPYC).", "phonopy, phonon density of states from given force constants (8 atoms): 2 s on 4 vCPUs (AMD EPYC).", "phonopy, phonon dispersion from given force constants (8 atoms): 2 s on 4 vCPUs (AMD EPYC).", "Together these used 18 vCPU-hours."]}}